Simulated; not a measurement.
{"material": "A free film of tetragonal (P4₂/nmc) HfO2 with (112) faces, 12 layers of cations thick, at its crystal's own lattice, bare", "series": ["A free film of tetragonal (P4₂/nmc) HfO2 with (112) faces, at its crystal's own lattice, bare. What changes is the thickness.", "A free film of HfO2 with faces that come from the fluorite cube's {110}, 12 layers of cations thick, at its crystal's own lattice, bare. What changes is the phase and its face.", "A free film of a compound in the phase tetragonal (P4₂/nmc) with (112) faces, 12 layers of cations thick, at its crystal's own lattice, bare. What changes is the compound."], "method": "Plane-wave PAW DFT in VASP 6.6.1, with static nuclei and a 600 eV cutoff, on a neutral periodic film of Hf24O48 with 14 Å of vacuum and a dipole correction. It was cut from the crystal's r²SCAN+rVV10 structure (indexed on a cell of 3.565, 3.565 and 5.157 Å at 90.0°, 90.0° and 90.0°), with a face of 5.042 × 7.212 Å at 90.0°. Energies are on a 2×1 k-mesh that is shifted off Γ. Levels are on a 2×2 one with Γ, which can miss a band's edge, and so are HSE06's energies, as differences from r²SCAN+rVV10's. One-shot HSE06 is HSE06's energy and levels on r²SCAN+rVV10's orbitals, without self-consistency. There is no vibrational energy, substrate or electrode. The learned potential PET-MAD, with an electrostatic term of ours, relaxed 226 arrangements of a face on 1 cut between the layers of cations, with the inside held, and then 29 whole films. It also relaxed 17 starts made from the forms that like films take at another thickness or strain, in a smaller cell or in a like compound. With steps from PET-MAD, r²SCAN+rVV10 relaxed 11 structures, and this is the lowest that keeps the phase. The others ended -0.95, -1.38, -2.04, -2.04, -2.04, -2.04, -2.05, -2.05, -2.05 and -2.05 eV from it. No larger cell was searched, and no other phase unless this film or a like one fell into it. It was held to the symmetry that it was cut with. The other functionals' values are single points on that structure and on its crystal's. By our own marks, a film keeps its phase if at most a twentieth of its middle layers' bonds break, as few are new, and as vectors they lie within 0.3 Å of the crystal's on average, and keep 40% of the differences between their lengths. A bond that moves by over 1.2 Å counts as broken.", "known_errors": ["r²SCAN+rVV10's bare surface energies, as means over Wulff shapes, against 17 measured on oxides, nearly all by calorimetry on powders: 28% off on average (our mark is 25%), and 7 are too large in size; the changes between them are 79% off (mark 50%), and 37 of 49 go the right way. This missed our marks. The measurements disagree too: monoclinic ZrO2 has 3.45 J/m² by its heat of solution (Radha et al., 2009), and 1.93 by that of adsorbing water (Drazin and Castro, 2015).", "r²SCAN+rVV10's shifts of the outer atoms, against 18 from diffraction on TiO2, Al2O3, MgO and ZnO: 64% off on average (our mark is 40%), and 12 are too large in size; 16 of 18 have the right sign. This missed our marks.", "The crystals' ionisation energies in HSE06, one-shot or self-consistent, against 9 from photoemission on oxides and GaN: 7% off on average (our mark is 10%), and 3 are too large in size; the changes between them are 71% off (mark 50%), and 24 of 27 go the right way. This missed our marks.", "A search with twice the effort, from another seed, found a lower form, by over 0.02 J/m², in 0 of 40 bare films that keep their phase. The largest gain was 0.00 J/m², or 0% of their mean surface energy.", "The records give the forms so found, but a film with no such start may have missed as much.", "In PBEsol, Quantum ESPRESSO's energies for each area differ from VASP's by 1.1% on average, in 82 of our bare films.", "On average over the 348 of our bare HfO2 films that had both, one-shot HSE06 differs from self-consistent HSE06 by 0.3% in the energy for each area, +0.05 eV (+0.6%) in the ionisation energy and +0.13 eV (+2.5%) in the gap.", "Another code, our DFT code, with its own PAW files, puts the polar, antipolar and tetragonal crystals' r²SCAN+rVV10 energies over the monoclinic's within 2.1 meV per cation of VASP's, and within 3.5%."], "thickness_at_the_crystal's_density_nm": 2.16, "r²SCAN+rVV10_phase": "Of the 96 bonds that its middle has as cut, it has broken 0, and it has made 0 new. As vectors they lie 0.05 Å from the crystal's, and have 95% of the differences between their lengths. The coordination there is 6.8. So it keeps its phase, but only while its symmetry is held. Without its symmetry, the lowest film that was found lies 2.05 eV a cell (85 meV per cation) lower in r²SCAN+rVV10, at the same lattice. Of the 96 bonds that that one's middle has as cut, it has broken 12, and it has made 0 new. As vectors they lie 0.56 Å from the crystal's, and have 117% of the differences between their lengths. The coordination there is 6.8. So it has left its phase, as it was cut. Of the compound's crystals that we calculated, each turned and strained to fit, the nearest to its middle is polar orthorhombic (Pca2₁), with the atoms a root-mean-square 0.02 Å off, and the next is rhombohedral (R3), at 0.29 Å.", "energies": {"about": "The film's energy over that of its crystal, for the area of its two faces, so it's their mean.", "surface_energy_J_per_m2": {"r²SCAN+rVV10": 2.096, "r²SCAN": 1.841, "PBEsol": 1.709, "LDA": 1.917, "one-shot HSE06": 1.697, "spread_as_percent_of_the_main_value": 19}, "the_compound's_usual_phase": "monoclinic (P2₁/c)", "the_film's_energy_over_that_phase's_crystal_meV_per_cation": {"r²SCAN+rVV10": 524.3, "r²SCAN": 495.8, "PBEsol": 458.1, "LDA": 477.1, "one-shot HSE06": 476.4}, "its_own_crystal's_part_of_that_meV_per_cation": {"r²SCAN+rVV10": 127.8, "r²SCAN": 147.5, "PBEsol": 134.8, "LDA": 114.6, "one-shot HSE06": 155.5}}, "r²SCAN+rVV10_stress": {"about": "The film's stress beyond its crystal's, as the mean of its two faces. It's positive where a face would shrink, and x is along the cell's first axis.", "surface_stress_N_per_m": {"xx": -3.58, "yy": 3.92, "xy": -0.02}}, "levels_eV": {"the_top's_vacuum_over_the_bottom's": {"r²SCAN+rVV10": 0.0, "r²SCAN": 0.0, "PBEsol": 0.0, "LDA": 0.0}, "about_the_edges": "Against the vacuum beside each face. The film's own edges are its last filled and first empty levels, wherever in the film they lie. The crystal's edges are those of the bulk, placed by the mean potential at the middle layers' cations, so they leave out surface states and confinement.", "the_film's_own_edges": {"r²SCAN+rVV10": {"top": {"ionisation_energy": 5.61, "electron_affinity": 1.45}, "bottom": {"ionisation_energy": 5.61, "electron_affinity": 1.45}, "gap": 4.15}, "one-shot HSE06": {"top": {"ionisation_energy": 6.36, "electron_affinity": 1.23}, "bottom": {"ionisation_energy": 6.36, "electron_affinity": 1.23}, "gap": 5.13}}, "the_crystal's_edges": {"r²SCAN+rVV10": {"top": {"ionisation_energy": 6.14, "electron_affinity": 0.96}, "bottom": {"ionisation_energy": 6.14, "electron_affinity": 0.96}, "gap": 5.17}, "one-shot HSE06": {"top": {"ionisation_energy": 6.85, "electron_affinity": 0.5}, "bottom": {"ionisation_energy": 6.85, "electron_affinity": 0.5}, "gap": 6.35}}}, "r²SCAN+rVV10_structure": {"about": "Coordinations are Hoppe's effective ones, with their weighted bond lengths. An anion's charge is Bader's, with its hydrogens'. A face's anions are those down to 1.2 Å under its outer layer of cations.", "space_group_within_0.05_A": "P2_1/c", "its_cut_leaves_two_like_faces": true, "the_crystal": {"coordination": 6.8, "bond_A": 2.143, "bader_charge_e": 2.67, "anions": ["8 O on 4 cations at 2.21 Å, -1.34 e"]}, "layers_of_cations_from_the_top": {"coordination": [5.2, 6.4, 6.5, 7.1, 6.9, 6.6, 6.6, 6.9, 7.1, 6.5, 6.4, 5.2], "bond_A": [2.076, 2.124, 2.118, 2.151, 2.147, 2.138, 2.138, 2.147, 2.151, 2.118, 2.124, 2.076], "bader_charge_e": [2.59, 2.66, 2.67, 2.68, 2.68, 2.67, 2.67, 2.68, 2.68, 2.67, 2.66, 2.59]}, "spacings_between_them_A": [1.362, 2.081, 1.683, 1.844, 1.789, 1.808, 1.789, 1.844, 1.683, 2.081, 1.362], "their_changes_from_the_crystal's_percent": [-24.4, 15.5, -6.7, 2.3, -0.8, 0.3, -0.8, 2.3, -6.7, 15.5, -24.4], "each_face's_anions_and_any_foreign_ones_inside": {"top": ["4 O on 3 cations at 2.16 Å, -1.31 e"], "bottom": ["4 O on 3 cations at 2.16 Å, -1.31 e"]}, "cell_A": [[5.042, 0.0, 0.0], [0.0, 7.212, 0.0], [0.0, 0.0, 34.1]], "fractional_positions": {"O": "0.2380 0.6283 0.7949; 0.7620 0.1283 0.7949; 0.7585 0.5901 0.7876; 0.2415 0.0901 0.7876; 0.2636 0.3720 0.7410; 0.7364 0.8720 0.7410; 0.7648 0.3333 0.7333; 0.2352 0.8333 0.7333; 0.3023 0.1270 0.6898; 0.6977 0.6270 0.6898; 0.7939 0.0748 0.6773; 0.2061 0.5748 0.6773; 0.2486 0.8672 0.6370; 0.7514 0.3672 0.6370; 0.7492 0.8114 0.6270; 0.2508 0.3114 0.6270; 0.2407 0.6073 0.5847; 0.7593 0.1073 0.5847; 0.7411 0.5589 0.5743; 0.2589 0.0589 0.5743; 0.2525 0.3531 0.5316; 0.7475 0.8531 0.5316; 0.7543 0.3041 0.5216; 0.2457 0.8041 0.5216; 0.2543 0.0981 0.4784; 0.7457 0.5981 0.4784; 0.7525 0.0491 0.4684; 0.2475 0.5491 0.4684; 0.2411 0.8433 0.4257; 0.7589 0.3433 0.4257; 0.7407 0.7949 0.4153; 0.2593 0.2949 0.4153; 0.2492 0.5908 0.3730; 0.7508 0.0908 0.3730; 0.7486 0.5350 0.3630; 0.2514 0.0350 0.3630; 0.2939 0.3274 0.3227; 0.7061 0.8274 0.3227; 0.8023 0.2752 0.3102; 0.1977 0.7752 0.3102; 0.2648 0.0689 0.2667; 0.7352 0.5689 0.2667; 0.7636 0.0302 0.2590; 0.2364 0.5302 0.2590; 0.7415 0.3121 0.2124; 0.2585 0.8121 0.2124; 0.2620 0.2739 0.2051; 0.7380 0.7739 0.2051", "Hf": "0.0118 0.8539 0.7834; 0.9882 0.3539 0.7834; 0.5035 0.1078 0.7434; 0.4965 0.6078 0.7434; 0.0187 0.3260 0.6824; 0.9813 0.8260 0.6824; 0.4921 0.5877 0.6330; 0.5079 0.0877 0.6330; 0.0030 0.8382 0.5790; 0.9970 0.3382 0.5790; 0.5024 0.0802 0.5265; 0.4976 0.5802 0.5265; 0.0024 0.3220 0.4735; 0.9976 0.8220 0.4735; 0.5030 0.5640 0.4210; 0.4970 0.0640 0.4210; 0.9921 0.8145 0.3670; 0.0079 0.3145 0.3670; 0.5187 0.0762 0.3176; 0.4813 0.5762 0.3176; 0.0035 0.2944 0.2566; 0.9965 0.7944 0.2566; 0.5118 0.5483 0.2166; 0.4882 0.0483 0.2166"}}, "run_times": ["a crystal's r²SCAN+rVV10 relaxation in VASP, with steps from PET-MAD, 6 runs (12 atoms): 264 to 519 s each on 8 vCPUs (AMD EPYC).", "a search of the faces with the learned potential PET-MAD, 2 runs (72 atoms): 256 to 475 s each on 16 vCPUs (Intel Xeon).", "a film's r²SCAN+rVV10 relaxation in VASP, with steps from PET-MAD, 27 runs (72 atoms): 647 to 2,308 s each on 16 vCPUs (AMD EPYC, Intel Xeon).", "relaxations with the learned potential PET-MAD, 2 runs (72 atoms): 210 to 241 s each on 8 vCPUs (AMD EPYC).", "a film's single points in VASP, in r²SCAN+rVV10, r²SCAN, PBEsol and the LDA, with Bader's charges by critic2 (72 atoms): 1,735 s on 16 vCPUs (Intel Xeon).", "a film's one-shot HSE06 single point in VASP, after one in r²SCAN+rVV10 (72 atoms): 2,258 s on 16 vCPUs (Intel Xeon).", "a crystal's single points in VASP, in r²SCAN+rVV10, r²SCAN, PBEsol and the LDA, with Bader's charges by critic2, 2 runs (12 atoms): 172 to 288 s each on 8 vCPUs (AMD EPYC, Intel Xeon).", "a crystal's one-shot HSE06 single point in VASP, after one in r²SCAN+rVV10, 3 runs (12 atoms): 135 to 157 s each on 8 vCPUs (AMD EPYC).", "a crystal's r²SCAN+rVV10 relaxation in VASP, with steps from PET-MAD, 3 runs (12 to 24 atoms): 415 to 482 s each on 16 vCPUs (AMD EPYC).", "a crystal's single points in VASP, in r²SCAN+rVV10, r²SCAN, PBEsol and the LDA, with Bader's charges by critic2 (12 atoms): 176 s on 16 vCPUs (AMD EPYC)."]}